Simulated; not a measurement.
{"material": "amorphous SiO₂/largely crystalline HfO₂ with an oxide layer of 50% Ge and 50% Rb, at 3.6×10¹⁴ cations/cm²", "family": "thinner and thicker dipole layers between amorphous silica and largely crystalline hafnia", "design": {"dopant": "Rb", "codopant": "Ge", "share": 50, "cations": 4}, "added_cations_1e14_per_cm2": {"Ge": 1.81, "Rb": 1.81}, "method": "Learned potentials made this structure. NEP89 quenched the two films, and PET-MAD relaxed them, and then, with every mass set to 25 u, melted the middle of the stack at 5000 K, held it at 3200 K for 4.5 ps, cooled it to 1400 K in 9 ps and then to 100 K, and relaxed it. r²SCAN at 500 eV (PAW, Γ point, dipole correction) then relaxed it for up to 12 steps, towards 0.12 eV/Å. Atoms tagged 0 stayed where the potentials put them, and those tagged 2 moved as one body. The undoped stacks' and crystalline oxides' values were calculated beforehand in the DFT code, with the same PAW files. A threshold shift is the vacuum step of a blank, which is the same stack with a layer of HfO₂, less this stack's. The blank's layer has as many cations as this one. What HSE06 adds to the blank is taken from a blank with eight. No cell was tested for whether bonds still join the silica to the hafnia.", "check_against_measurements": "At this dose the method failed its check. With La, Al and Y, mean shifts from the blank were 0.165 V off, where predicting no shift gives 0.166, though the three came out in the measured order. From the stack with no layer, which wasn't the check's zero, they were 0.05 V off. The measured values were interpolated or scaled from other doses, and the other elements and quantities are unchecked at this one. No measured shift was compared for Ge. No measured shift was compared for Rb.", "limits": "There is no silicon channel, gate metal or fixed charge, and the layer was put at the interface by hand. The potentials have no explicit long-range electrostatics. PET-MAD's energies favour large dipoles more than r²SCAN's do, so it probably exaggerates differences between layers. The slab's free faces can set its gap. The melt's height is fixed by an assumed volume for each oxide, which the added thickness mostly repeats.", "note": "This is one small glass. Its step scatters from glass to glass by 0.6 to 1.2 V, depending on the layer, so only the mean of many is a prediction. A state's shares are as the DFT code divides it among the atoms, and another division would give other shares.", "zero_of_the_shifts": "The blank only adds HfO₂ to HfO₂, which should shift nothing, yet its vacuum step lies 0.21 ± 0.05 V from that of the stack with no layer, for an unknown cause. So the zero of these shifts is unsure by about that much, and those from the blank were mostly more negative than the measured ones.", "threshold_shift_of_all_cells_V": {"mean": -0.811, "standard_error": 0.086, "cells": 125, "mean_from_the_stack_with_no_layer": -0.596}, "r2SCAN": {"vacuum_step_hafnia_less_silica_eV": -0.138, "slab_gap_eV": 3.584, "highest_filled_state_shares": {"O": 0.96, "Si": 0.0, "Hf": 0.04, "Rb": 0.0, "Ge": 0.0}, "lowest_empty_state_shares": {"O": 0.57, "Si": 0.05, "Hf": 0.1, "Rb": 0.06, "Ge": 0.23}, "threshold_shift_V": -1.731, "largest_force_left_eV_per_angstrom": 0.07, "dopants": {"Ge": {"effective_coordination_number": 4.37, "oxygen_bond_angstrom": 1.804, "share_of_its_oxygens_on_Si": 0.0, "share_of_its_oxygens_on_Hf": 1.0}, "Rb": {"effective_coordination_number": 5.73, "oxygen_bond_angstrom": 2.976, "share_of_its_oxygens_on_Si": 0.62, "share_of_its_oxygens_on_Hf": 0.46}}, "Si_O_Si_bridges": 48, "oxygens_on_one_Si": 1, "O_O_bonds": 0}, "structure_from_the_learned_potentials": {"cell_angstrom": [10.5, 10.5, 28.0], "elements": "O O O O Si O O Si Si Si O O Si O O O O Si Si O O O O O Si Si O Si O O O O O Si Si Si O Si Si Si Si O O O O O O Si O O O O O O O O O O Si Si Si O O Si O O Si O O O Si O O O Hf O O Hf O O O Hf O O Hf O Hf Hf O O O O Hf Hf Hf O O O Hf Hf O O O O O O O Hf Hf Hf Hf O O Hf Hf O O O O Hf O O Hf Hf O Hf O Hf O O O Hf O O O O O O Hf O O O O O Rb O O O Ge O Rb O Ge", "tags": "010010111110011101101110100110101000000001110010011010100001000001101110212112121222212221121112211222222211111112221111121121121212121222221211111111111", "positions_angstrom": [[6.782, 2.084, 7.47], [9.674, 8.439, 10.497], [2.41, 1.189, 8.268], [6.141, 0.869, 5.231], [1.368, 6.441, 11.954], [6.708, 7.78, 6.499], [5.523, 7.212, 12.31], [0.054, 0.957, 11.446], [10.426, 5.328, 9.732], [6.691, 8.484, 12.293], [2.539, 3.197, 11.952], [4.824, 8.987, 5.352], [7.979, 6.825, 6.917], [7.01, 10.444, 16.876], [4.609, 6.095, 9.996], [1.048, 6.334, 10.372], [10.348, 5.186, 8.152], [2.529, 0.323, 9.653], [8.489, 7.492, 9.871], [9.706, 1.882, 7.873], [1.491, 0.934, 10.716], [6.392, 8.763, 13.948], [8.975, 5.929, 10.245], [5.014, 4.557, 7.668], [5.32, 0.67, 11.053], [10.426, 5.354, 6.537], [1.465, 5.712, 6.085], [0.972, 3.591, 11.849], [2.153, 9.299, 9.285], [2.702, 5.34, 8.363], [0.314, 3.886, 10.378], [10.083, 3.88, 5.981], [0.076, 2.324, 12.354], [9.359, 0.531, 8.707], [7.016, 2.098, 5.858], [4.957, 0.007, 5.959], [5.346, 5.989, 5.409], [6.513, 0.741, 8.328], [1.21, 9.049, 7.991], [5.143, 7.518, 6.019], [9.977, 2.309, 6.327], [7.157, 7.91, 10.664], [10.358, 10.168, 12.398], [0.858, 5.026, 12.637], [9.336, 6.486, 6.042], [7.905, 10.429, 8.346], [3.931, 0.197, 10.401], [2.366, 6.455, 7.236], [0.948, 1.643, 5.992], [6.05, 9.962, 11.808], [6.211, 1.203, 9.826], [7.331, 5.355, 7.106], [0.538, 7.657, 12.637], [8.602, 1.874, 5.518], [4.061, 3.549, 9.888], [1.222, 7.476, 7.781], [6.362, 3.542, 5.458], [3.753, 7.246, 6.882], [2.174, 0.802, 6.672], [4.483, 6.213, 11.623], [5.979, 4.816, 6.387], [10.334, 9.829, 8.266], [5.356, 10.391, 7.556], [4.13, 4.898, 8.984], [1.809, 9.721, 6.644], [2.975, 6.66, 12.131], [4.087, 3.323, 11.505], [3.577, 0.885, 5.851], [9.428, 0.934, 10.281], [4.744, 4.673, 12.16], [9.846, 8.66, 12.101], [8.545, 7.534, 8.237], [7.625, 5.594, 20.943], [9.516, 4.392, 18.812], [2.373, 6.713, 21.239], [0.722, 9.865, 17.08], [3.969, 4.507, 17.082], [9.375, 1.461, 21.241], [9.306, 1.829, 19.0], [7.623, 8.12, 20.75], [6.377, 7.783, 16.829], [4.123, 4.129, 22.339], [4.115, 2.873, 20.756], [5.873, 8.086, 22.702], [2.373, 1.464, 21.241], [5.844, 9.502, 18.99], [5.875, 6.712, 21.234], [4.122, 9.378, 22.337], [2.376, 5.279, 22.769], [2.374, 1.704, 19.124], [8.406, 8.338, 12.797], [0.62, 8.119, 20.753], [7.556, 8.243, 18.513], [9.682, 5.902, 17.192], [4.162, 3.136, 18.625], [5.876, 5.277, 22.763], [0.621, 2.87, 20.758], [5.962, 1.69, 19.024], [2.385, 0.457, 17.581], [5.874, 1.462, 21.239], [9.374, 2.834, 22.711], [2.371, 8.086, 22.709], [5.873, 0.026, 22.766], [2.374, 0.028, 22.767], [4.123, 0.347, 20.947], [7.623, 2.87, 20.755], [9.335, 7.056, 19.045], [2.377, 5.68, 17.632], [7.764, 3.379, 18.741], [0.631, 3.159, 18.613], [4.125, 8.303, 18.635], [3.89, 7.004, 17.053], [9.028, 10.343, 15.397], [0.623, 9.375, 22.338], [7.624, 9.374, 22.336], [9.374, 0.024, 22.767], [6.196, 4.79, 15.414], [2.356, 9.466, 18.942], [2.44, 6.959, 19.187], [7.602, 8.962, 15.497], [9.173, 9.601, 18.544], [7.624, 0.345, 20.949], [0.505, 8.48, 18.602], [5.615, 5.786, 17.229], [9.373, 8.083, 22.705], [9.51, 0.59, 17.141], [5.83, 6.909, 19.093], [7.625, 4.128, 22.336], [4.224, 1.641, 17.226], [9.372, 5.277, 22.765], [0.791, 4.572, 17.055], [0.624, 4.126, 22.342], [2.388, 4.208, 19.038], [5.872, 2.837, 22.707], [9.152, 4.984, 15.327], [0.624, 0.343, 20.948], [0.626, 5.592, 20.949], [2.372, 2.837, 22.712], [9.375, 6.711, 21.236], [4.115, 8.122, 20.753], [4.116, 9.779, 17.137], [4.122, 5.596, 20.948], [5.854, 4.23, 18.728], [0.866, 7.102, 17.178], [3.671, 8.42, 14.569], [7.995, 2.671, 16.776], [0.729, 1.804, 17.098], [7.669, 5.23, 17.486], [5.55, 0.371, 17.796], [8.785, 7.705, 16.583], [7.802, 5.134, 12.753], [4.961, 2.02, 11.931], [7.738, 4.204, 15.918]]}, "structure_after_r2SCAN": {"cell_angstrom": [10.5, 10.5, 28.0], "elements": "O O O O Si O O Si Si Si O O Si O O O O Si Si O O O O O Si Si O Si O O O O O Si Si Si O Si Si Si Si O O O O O O Si O O O O O O O O O O Si Si Si O O Si O O Si O O O Si O O O Hf O O Hf O O O Hf O O Hf O Hf Hf O O O O Hf Hf Hf O O O Hf Hf O O O O O O O Hf Hf Hf Hf O O Hf Hf O O O O Hf O O Hf Hf O Hf O Hf O O O Hf O O O O O O Hf O O O O O Rb O O O Ge O Rb O Ge", "tags": "010010111110011101101110100110101000000001110010011010100001000001101110212112121222212221121112211222222211111112221111121121121212121222221211111111111", "positions_angstrom": [[6.782, 2.084, 7.47], [9.658, 8.426, 10.484], [2.41, 1.189, 8.268], [6.141, 0.869, 5.231], [1.33, 6.422, 11.947], [6.708, 7.78, 6.499], [5.494, 7.201, 12.25], [0.021, 0.937, 11.45], [10.387, 5.309, 9.736], [6.658, 8.473, 12.25], [2.508, 3.174, 11.917], [4.824, 8.987, 5.352], [7.979, 6.825, 6.917], [6.804, 10.325, 16.833], [4.598, 6.099, 9.978], [1.013, 6.309, 10.365], [10.348, 5.186, 8.152], [2.518, 0.319, 9.655], [8.469, 7.484, 9.868], [9.706, 1.882, 7.873], [1.453, 0.889, 10.711], [6.318, 8.738, 13.879], [8.937, 5.916, 10.236], [5.014, 4.557, 7.668], [5.312, 0.684, 11.047], [10.426, 5.354, 6.537], [1.465, 5.712, 6.085], [0.941, 3.571, 11.847], [2.172, 9.293, 9.268], [2.702, 5.34, 8.363], [0.267, 3.866, 10.381], [10.083, 3.88, 5.981], [0.063, 2.298, 12.36], [9.359, 0.531, 8.707], [7.016, 2.098, 5.858], [4.957, 0.007, 5.959], [5.346, 5.989, 5.409], [6.513, 0.741, 8.328], [1.21, 9.049, 7.991], [5.143, 7.518, 6.019], [9.977, 2.309, 6.327], [7.122, 7.917, 10.613], [10.286, 10.148, 12.387], [0.838, 5.006, 12.634], [9.336, 6.486, 6.042], [7.905, 10.429, 8.346], [3.911, 0.218, 10.414], [2.366, 6.455, 7.236], [0.948, 1.643, 5.992], [6.061, 9.969, 11.754], [6.183, 1.228, 9.808], [7.331, 5.355, 7.106], [0.496, 7.634, 12.626], [8.602, 1.874, 5.518], [4.053, 3.546, 9.88], [1.222, 7.476, 7.781], [6.362, 3.542, 5.458], [3.753, 7.246, 6.882], [2.174, 0.802, 6.672], [4.443, 6.207, 11.602], [5.979, 4.816, 6.387], [10.334, 9.829, 8.266], [5.356, 10.391, 7.556], [4.13, 4.898, 8.984], [1.809, 9.721, 6.644], [2.936, 6.648, 12.101], [4.061, 3.32, 11.499], [3.577, 0.885, 5.851], [9.401, 0.943, 10.277], [4.7, 4.675, 12.15], [9.798, 8.631, 12.097], [8.545, 7.534, 8.237], [7.415, 5.457, 20.885], [9.306, 4.263, 18.757], [2.163, 6.576, 21.182], [0.502, 9.731, 17.05], [3.765, 4.368, 17.022], [9.165, 1.324, 21.183], [9.094, 1.702, 18.94], [7.413, 7.983, 20.693], [6.176, 7.654, 16.762], [3.913, 3.992, 22.282], [3.905, 2.736, 20.699], [5.664, 7.949, 22.645], [2.163, 1.327, 21.183], [5.63, 9.373, 18.948], [5.665, 6.575, 21.177], [3.913, 9.241, 22.28], [2.166, 5.142, 22.712], [2.165, 1.576, 19.064], [8.356, 8.277, 12.748], [0.41, 7.982, 20.696], [7.34, 8.115, 18.479], [9.474, 5.766, 17.133], [3.95, 3.005, 18.57], [5.667, 5.14, 22.706], [0.412, 2.733, 20.701], [5.759, 1.557, 18.973], [2.171, 0.311, 17.542], [5.664, 1.325, 21.182], [9.164, 2.697, 22.654], [2.161, 7.949, 22.651], [5.664, -0.111, 22.708], [2.165, -0.109, 22.71], [3.913, 0.21, 20.89], [7.413, 2.733, 20.698], [9.119, 6.92, 18.982], [2.169, 5.542, 17.578], [7.55, 3.251, 18.698], [0.423, 3.032, 18.559], [3.91, 8.163, 18.588], [3.688, 6.87, 16.996], [8.849, 10.249, 15.35], [0.413, 9.238, 22.28], [7.414, 9.237, 22.279], [9.164, -0.112, 22.71], [5.992, 4.666, 15.339], [2.144, 9.33, 18.887], [2.241, 6.822, 19.126], [7.444, 8.869, 15.486], [8.948, 9.465, 18.495], [7.414, 0.208, 20.892], [0.28, 8.341, 18.55], [5.407, 5.65, 17.175], [9.163, 7.946, 22.648], [9.315, 0.47, 17.111], [5.618, 6.775, 19.026], [7.415, 3.991, 22.278], [4.019, 1.505, 17.183], [9.163, 5.14, 22.708], [0.582, 4.434, 16.995], [0.414, 3.989, 22.285], [2.179, 4.08, 18.98], [5.663, 2.7, 22.65], [8.935, 4.828, 15.262], [0.414, 0.206, 20.89], [0.416, 5.455, 20.892], [2.162, 2.7, 22.655], [9.166, 6.574, 21.178], [3.905, 7.985, 20.696], [3.912, 9.642, 17.098], [3.913, 5.459, 20.891], [5.641, 4.1, 18.671], [0.654, 6.965, 17.138], [3.68, 8.31, 14.6], [7.763, 2.532, 16.725], [0.522, 1.675, 17.049], [7.458, 5.092, 17.424], [5.34, 0.239, 17.753], [8.605, 7.575, 16.527], [7.71, 5.103, 12.749], [4.95, 2.029, 11.928], [7.518, 4.059, 15.871]]}, "run_times": ["melt and quench of 2 cells with the learned potential PET-MAD, 64 runs (153 atoms): 1,929 to 5,661 s each on 4 vCPUs (AMD EPYC, Intel Xeon).", "r²SCAN relaxation, 128 runs (153 atoms): 96 to 841 s each on 16 vCPUs (AMD EPYC, Intel Xeon).", "HSE06 single point, 4 runs (153 atoms): 446 to 728 s each on 16 vCPUs (AMD EPYC, Intel Xeon)."]}